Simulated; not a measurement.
{"formula": "RbIrS2", "space_group": "R3m", "property": "band gap", "method": {"name": "HSE06, without phonons or spin–orbit coupling, but for the values that name the coupling", "program": "dft", "known_error": "In our tests on nine compounds of Pd, Pt or Ir without moments, none an oxide, fluoride or chloride, HSE06 missed the measured gap by 0.3 eV on average, either way."}, "notes": ["In our tests on eight semiconductors of Ru or Ir, HSE06's gaps were 0.3 eV wider than measured on average, and r²SCAN's were the nearer in six.", "HSE06's band edges were sought on its k-mesh, at points where the ground state's bands lie at or near their edges, and where its own levels pointed to a narrower gap. So a place that symmetry doesn't fix is usually taken from those bands, and is only rough.", "The change that spin–orbit coupling makes to the gap is from HSE06 made self-consistent with it.", "Coordinates of k are in the reciprocal axes of the conventional cell."], "structure": {"cell": {"a": 3.715, "c": 21.324}, "sites": [["Rb", "3a", 0, 0, 0], ["Ir", "3a", 0, 0, 0.1699], ["S", "3a", 0, 0, 0.555], ["S", "3a", 0, 0, 0.7836]], "relaxed_in": "r²SCAN", "starting_structure": "a calculated one from the Alexandria database"}, "values": {"band_gap_eV": 2.32, "gap_type": "indirect", "valence_top_at": "near k = (0, 0.17, 1.33)", "conduction_bottom_at": "near k = (0, 0.25, 0.93)", "least_direct_gap_eV": 2.45, "least_direct_gap_at": "near k = (0, 0.22, 1)", "band_gap_with_spin_orbit_eV": 2.31, "least_direct_gap_with_spin_orbit_eV": 2.41}, "ground_state": {"method": "r²SCAN", "program": "dft", "energy_above_hull_meV_per_atom": 6, "band_gap_eV": 1.53, "band_gap_with_spin_orbit_eV": 1.51, "magnetic_order": "none"}, "notes_on_the_results": {"notes": ["At their nearest, the two edges' k-points lie 0.20 Å⁻¹ apart.", "The remaining notes are on the crystal's structure and ground state.", "The crystal lies 6 meV per atom above another structure of this formula, one from OQMD in space group R-3m."]}, "run_times": {"this_property": ["HSE06 single point with band energies, 2 runs (4 atoms): 8 s (49 k-points, bands at 4 k-points) and 16 s (108 k-points, bands at 7 k-points) on 16 vCPUs (Intel Xeon).", "HSE06+SOC single point with band energies (4 atoms, 49 k-points, bands at 4 k-points): 61 s on 16 vCPUs (Intel Xeon).", "Together these used 23 vCPU-minutes."]}}